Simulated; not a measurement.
{"formula": "TlAcTeO6", "space_group": "P-31c", "property": "relaxed structure and formation energy", "method": {"name": "r²SCAN", "program": "our DFT code", "known_error": "On oxides and halides in our tests, it missed measured formation enthalpies by 0.07 eV per atom and volumes by 1% on average."}, "notes": ["A learned potential took the relaxation's first steps, and DFT finished it. No distortion of lower symmetry was looked for, except any that an order of spins or orbitals brings, so the crystal may be unstable against one.", "The values with spin–orbit coupling rest on a further run, with no atom moved. All the others leave it out. In our tests on six compounds, our DFT code and VASP differed by 0.01 eV per atom on average in the coupling's effect on the formation energy.", "The hull is built from a list of measured and predicted phases of these elements, in the same method. Most of those were relaxed by a learned potential and then loosely by DFT, which in a few left the potential's cell as it was.", "Without spin–orbit coupling, which lowers free atoms of Tl, Pb, Bi and Po, the cohesive energy is too high.", "The formation energy is relative to hcp Tl, fcc Ac, trigonal Te and O₂ molecules.", "Our list of phases has no other structure of this formula, so none was compared.", "Actinium has no stable isotope, so this crystal is radioactive.", "The gap in r²SCAN is typically 20 to 30% too narrow, by our tests."], "values": {"formation_energy_eV_per_atom": -1.846, "energy_above_hull_meV_per_atom": 0, "cohesive_energy_eV_per_atom": 4.61, "band_gap_eV": 2.47, "gap_is_direct": false, "least_direct_gap_eV": 2.49, "density_g_per_cm3": 7.74, "volume_Å3_per_atom": 15.61, "magnetic_order": "none", "formation_energy_with_spin_orbit_eV_per_atom": -1.825, "band_gap_with_spin_orbit_eV": 2.46, "least_direct_gap_with_spin_orbit_eV": 2.46, "dimensions_of_bonding": 3, "is_polar": false, "nearest_neighbours_Å": {"Te–O": 1.94, "Tl–O": 2.26, "Ac–O": 2.54}, "neighbours": {"Tl": "6 O at 2.26 Å [TlO₆ octahedron, angles 73 to 98°]", "Ac": "6 O at 2.54 Å [AcO₆ octahedron]", "Te": "6 O at 1.94 Å [TeO₆ octahedron]", "O": "1 Te at 1.94 Å, 1 Tl at 2.26 Å (Te–O–Tl 100°) and 1 Ac at 2.54 Å"}, "lowest_mixture_of_other_formulas": [{"formula": "Ac2Te2O9", "space_group": "P-1", "share_of_atoms": 0.481, "formation_energy_eV_per_atom": -2.238, "structure_is_by_analogy": true}, {"formula": "Tl6TeO12", "space_group": "R-3", "share_of_atoms": 0.352, "formation_energy_eV_per_atom": -0.887, "structure_is_from": "the Materials Project"}, {"formula": "Ac2TeO6", "space_group": "P2_12_12_1", "share_of_atoms": 0.167, "formation_energy_eV_per_atom": -2.735, "structure_is_by_analogy": true}], "energy_above_that_mixture_meV_per_atom": 0}, "structure": {"cell": {"a": 5.56, "c": 10.496}, "sites": [["Tl", "2c", "1/3", "2/3", 0.25], ["Ac", "2b", 0, 0, 0], ["Te", "2d", "2/3", "1/3", 0.25], ["O", "12i", 0.0435, 0.388, 0.6435]], "relaxed_in": "r²SCAN", "before_relaxation": {"source": "a calculated one from the Alexandria database", "space_group": "P-31c", "cell": {"a": 5.617, "c": 10.548}, "sites": [["Tl", "2c", "1/3", "2/3", 0.25], ["Ac", "2b", 0, 0, 0], ["Te", "2d", "2/3", "1/3", 0.25], ["O", "12i", 0.0435, 0.3862, 0.6424]]}}, "notes_on_the_results": {"notes": ["Through its 6 O, Tl shares edges with 3 Te, and corners with 6 Ac. Through its 6 O, Ac shares corners with 6 Tl and 6 Te. Through its 6 O, Te shares edges with 3 Tl, and corners with 6 Ac.", "The relaxed crystal is itself among the listed phases, one from Alexandria.", "No moments survive from a start with parallel spins.", "The band gap is indirect, from a point near k = (0.34, 0.32, 0.49) to Γ. The least direct gap lies at Γ. Here k is in the reciprocal axes of the conventional cell."]}, "run_times": {"relaxation_and_ground_state": ["The learned potential PET-MAD, first guess at the structure, which DFT may not use (18 atoms): 14 s on 4 vCPUs (Intel Xeon).", "Our DFT code, r²SCAN single point, 3 runs (18 atoms): from 14 s (32 k-points) to 52 s (48 k-points, spin-polarised) on 4 vCPUs (Intel Xeon), summing to 1.8 min.", "Our DFT code, r²SCAN relaxation (18 atoms, 48 k-points, 6 steps): 89 s on 4 vCPUs (Intel Xeon).", "Our DFT code, r²SCAN single point with band energies, 3 runs (18 atoms, 48 k-points): from 29 s (bands at 21 k-points) to 38 s (bands at 36 k-points) on 4 vCPUs (Intel Xeon), summing to 97 s.", "Our DFT code, r²SCAN+SOC single point with band energies (18 atoms, 32 k-points, bands at 9 k-points): 33 s on 16 vCPUs (AMD EPYC).", "Together these used 29 vCPU-minutes."]}}